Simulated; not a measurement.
{"formula": "La2Pt4Zn3Ga", "space_group": "P-4m2", "property": "electric field gradients and quadrupole couplings", "method": {"name": "r²SCAN", "program": "dft", "known_error": "These runs use's own PAW data, which differ from the ground state's."}, "notes": ["The gradients are for atoms at rest. Vzz is the tensor's principal value of largest size. A coupling is the size of eQVzz/h, for the isotope's tabulated quadrupole moment Q (Stone, IAEA, INDC(NDS)-0833, 2021). A site's number counts its element's sites in the structure's order.", "Spin–orbit coupling is left out, which can move the gradients at and beside Pt. In our tests it moved some heavy elements' by next to nothing, and Bi's in Bi₂Se₃ by over half."], "caution": "Some of these results are doubtful; see the notes after them.", "values": {"sites": {"La": {"Vzz_1e21_V_per_m2": 2.3, "asymmetry": 0.94, "isotope": "139La", "quadrupole_coupling_size_MHz": 11.5, "highest_NQR_line_MHz": 2.23}, "Pt1": {"Vzz_1e21_V_per_m2": 19.4, "asymmetry": 0.0, "Vzz_axis": "along c"}, "Pt2": {"Vzz_1e21_V_per_m2": 17.5, "asymmetry": 0.0, "Vzz_axis": "along c"}, "Pt3": {"Vzz_1e21_V_per_m2": -12.9, "asymmetry": 0.93, "Vzz_axis": "along c (towards a neighbouring Zn)"}, "Zn1": {"Vzz_1e21_V_per_m2": 0.45, "asymmetry": 0.0, "isotope": "67Zn", "quadrupole_coupling_size_MHz": 1.32, "highest_NQR_line_MHz": 0.395}, "Zn2": {"Vzz_1e21_V_per_m2": -5.18, "asymmetry": 0.02, "isotope": "67Zn", "quadrupole_coupling_size_MHz": 15.3, "highest_NQR_line_MHz": 4.58}, "Ga": {"Vzz_1e21_V_per_m2": -2.21, "asymmetry": 0.0, "isotope": "69Ga", "quadrupole_coupling_size_MHz": 9.16, "highest_NQR_line_MHz": 4.58}}}, "structure": {"cell": {"a": 4.276, "c": 10.535}, "sites": [["La", "2g", 0, 0.5, 0.2446], ["Pt", "1a", 0, 0, 0], ["Pt", "1b", 0.5, 0.5, 0], ["Pt", "2g", 0, 0.5, 0.6325], ["Zn", "1c", 0.5, 0.5, 0.5], ["Zn", "2g", 0, 0.5, 0.8705], ["Ga", "1d", 0, 0, 0.5]], "relaxed_in": "r²SCAN", "starting_structure": "a calculated one from the Alexandria database"}, "ground_state": {"method": "r²SCAN", "program": "dft", "energy_above_hull_meV_per_atom": 25, "magnetic_order": "none"}, "notes_on_the_results": {"notes": ["By Löwdin's projections in the DFT code, Pt1's d orbitals hold 9.20 electrons, and dxy + dx²−y² − (dxz + dyz)/2 − dz² is −0.04, with z along the axis of Vzz; Pt2's d orbitals hold 9.20 electrons, and dxy + dx²−y² − (dxz + dyz)/2 − dz² is −0.04, with z along the axis of Vzz; Pt3's d orbitals hold 9.15 electrons, and dxy + dx²−y² − (dxz + dyz)/2 − dz² is −0.03, with z along the axis of Vzz. These counts move charge from anions to cations, so they compare only between sites with like neighbours, and to about 0.03 electron. A positive imbalance makes Vzz more positive, but uneven p orbitals, which aren't counted, often outweigh it.", "The gradient at Pt1, Pt2 and Pt3 is what is left of large parts that cancel.", "At La, Zn1, Zn2 and Ga, a coarser mesh of k-points may change the gradient by up to a quarter, or by 0.04 × 10²¹ V/m² where it is small.", "We haven't compared a gradient at Pt1, Pt2 and Pt3 with measurement, so the known error doesn't cover it.", "Where the asymmetry is near 1, Vzz's sign and axis say little."]}, "run_times": {"this_property": ["r²SCAN single point with electric field gradients (10 atoms, 2,000 k-points): 91 s on 4 vCPUs (Intel Xeon).", "r²SCAN single point with electric field gradients on a coarser k-mesh as a check (10 atoms, 968 k-points): 2.0 min on 4 vCPUs (Intel Xeon).", "r²SCAN single point (10 atoms, 432 k-points): 42 s on 4 vCPUs (AMD EPYC).", "Together these used 17 vCPU-minutes."]}}